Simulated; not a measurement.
{"material": "amorphous Ga₂O₃", "defect": "Sn in place of Ga", "method": "These results are calculated by density functional theory, in the hybrid HSE06 unless a key names another functional. The film is modelled by 6 periodic cells, with no surface, which were chosen from 8 for a low energy and a wide gap. First the learned potential PET-MAD-S 1.6 quenched them from the melt at about 50 K/ps, with springs to keep hot anions from pairing. r²SCAN then aged each by keeping whichever of over 100 local disturbances lowered it, and r²SCAN+rVV10 relaxed it to zero stress. Plain r²SCAN then relaxed its atoms once more. Each site is a random Ga atom of a cell. The film only relaxes about the defect, and isn't melted or annealed with it, so an impurity that was there during growth may be bonded otherwise. Our plane-wave PAW DFT code relaxed each charge at fixed volume and spin, first in r²SCAN (500 eV) from distorted starts and from the neighbouring charges' structures, and then in HSE06 (450 eV) from the best of those, at the k-point (¼, ¼, ¼), with Γ too for the band edges. Spin–orbit coupling and zero-point motion are left out. Charged cells have Kumagai and Oba's correction, and vertical levels that of Gake et al., both in our own code, with the film's dielectric constants from perturbation theory in r²SCAN, at Γ in one to three of its cells.", "known_error": "In our tests, mostly on vacancies, H and main-group guests in oxides and nitrides, a site's thermodynamic level in HSE06 moved by 0.05 eV in VASP at the same structures (root mean square), by 0.2 in a cell four times as large, and by 0.2 with 60% more starts, which moved a mean of six sites by 0.1. Most hardly moved, and a few by 1 eV or more. Those starts moved HSE06's vertical levels by 0.4 eV, and formation energies in both HSE06 and r²SCAN by 0.2, apart from two sites in Si₃N₄. Where we compared them, HSE06's gaps of such cells lay from about 1.5 eV under measured ones (SiO₂ and AlN) to about 1 over (Nb₂O₅), so whether a level near an edge is in a real film's gap isn't settled.", "check_against_measurements": "In HSE06, eleven vertical levels in amorphous oxides were 0.9 eV from measured absorption, photoemission and detrapping energies (root mean square), which misses our bar of 0.6, though an absorption also has the attraction that these leave out. The error in a change was 1.2 eV, against 2.1 for predicting none. HSE06's thermodynamic levels in two silicate glasses failed against redox potentials in melts: under 80% of pairs were in order, and changes were worse than predicting none. A melt compensates each charge and these cells don't, and the errors follow the defect's charge, by about 1 eV for each unit.", "definitions": "A level is the Fermi level at which two relaxed charges are equal in energy, whatever barrier lies between them. A vertical level keeps the atoms of its first charge, and has no attraction between electron and hole. Each method's edges are its own highest filled and lowest empty levels of the same cell with nothing added. They can be tail states, and they and the film's own traps can lie on the miscoordinated atoms that a fast quench leaves. U is the level at which a charge gains an electron less that at which it loses one. It is given only at sites where every carrier is on or beside the defect, and the spin on the Sn changes in both steps with no bond between anions made or broken, so its mean needn't be the difference of the mean levels. A carrier counts as spread if under about half of it lies in a sphere of 15 atoms' volume. So small a cell can't hold a shallow, hydrogen-like state. A state with no unpaired electron is spin-restricted. Each method has its own state of each charge, which is the lowest that it found, except that one with a spread carrier has to be 0.7 eV lower to count, and one with a carrier trapped elsewhere 0.5 eV. Charges that weren't tried can be lower, as the film itself can trap further carriers. A bond is any contact within 0.45 Å of the covalent radii's sum that no third atom bridges at over 80°. Formation energies have the Fermi level at the method's own valence edge, and exchange atoms with grey Sn and α-Ga. They leave out what the glass itself gained, where undoing the defect shows a gain. If the Sn held all the change, its formal valence would be the charge plus 3. An atom's spin or share is that in its Voronoi cell.", "charges_tried": ["+1", "0", "−1"], "site": "2 of 6", "place_angstrom": [5.24, 5.26, 2.27], "bonds_of_the_Ga_that_was_there_in_r2scan": "O at 1.80, O at 1.83, O at 1.84, O at 1.89 Å", "the_host_cells_atoms_by_number_of_bonds_in_r2scan": {"Ga": {"4": 19, "5": 19, "6": 4}, "O": {"2": 2, "3": 53, "4": 8}}, "structure_before_relaxing_made_from_the_r2scan_host": {"lattice_angstrom": [[10.772, 0.074, 0.26], [0.074, 10.744, 0.221], [0.26, 0.223, 10.659]], "positions_angstrom": {"Ga1": [8.66, 9.15, 8.93], "Ga2": [5.09, 0.14, 0.2], "Ga3": [2.61, 4.61, 4.23], "Ga4": [6.27, 3.37, 10.54], "Ga5": [1.39, 2.46, 10.1], "Ga6": [2.58, 6.67, 6.36], "Ga7": [7.23, 2.0, 4.93], "Ga8": [5.84, 1.56, 8.2], "Ga9": [10.03, 5.46, 1.34], "Ga10": [8.7, 2.37, 1.81], "Ga11": [0.92, 3.1, 2.36], "Ga12": [4.63, 1.23, 5.63], "Ga13": [4.9, 5.85, 9.79], "Ga14": [0.95, 8.96, 5.02], "Ga15": [7.4, 4.46, 7.57], "Ga16": [3.65, 9.39, 5.98], "Ga17": [5.76, 6.94, 7.0], "Ga18": [5.61, 9.08, 8.8], "Ga19": [10.11, 10.98, 7.26], "Ga20": [9.74, 5.95, 9.29], "Ga21": [10.93, 10.79, 10.36], "Ga22": [0.41, 8.39, 1.91], "Ga23": [4.31, 2.28, 2.69], "Ga24": [1.49, 1.57, 4.85], "Ga25": [3.27, 7.55, 3.47], "Ga26": [2.95, 7.79, 0.25], "Ga27": [2.09, 5.26, 9.38], "Ga28": [6.81, 7.63, 3.38], "Ga29": [5.12, 10.07, 3.13], "Ga30": [4.14, 4.08, 7.22], "Ga31": [7.16, 9.95, 5.97], "Ga32": [2.99, 10.2, 9.19], "Ga33": [10.86, 6.23, 4.3], "Ga34": [8.72, 1.88, 9.46], "Ga35": [8.7, 7.21, 5.88], "Ga36": [10.79, 3.38, 7.6], "Ga37": [7.86, 4.56, 4.27], "Ga38": [0.92, 8.17, 8.23], "Ga39": [8.25, 9.91, 1.34], "Ga40": [9.87, 0.3, 3.76], "Ga41": [7.17, 7.0, 0.48], "O42": [4.91, 7.31, 8.68], "O43": [9.12, 5.75, 4.71], "O44": [6.49, 4.9, 9.56], "O45": [9.9, 7.72, 8.8], "O46": [0.0, 9.32, 3.41], "O47": [5.4, 2.18, 4.23], "O48": [10.19, 9.26, 0.9], "O49": [7.25, 8.33, 9.73], "O50": [1.88, 8.6, 6.65], "O51": [7.67, 6.41, 7.15], "O52": [7.63, 8.35, 4.84], "O53": [10.49, 6.78, 2.52], "O54": [9.76, 1.83, 7.86], "O55": [1.87, 6.68, 4.57], "O56": [4.22, 7.48, 5.95], "O57": [7.63, 2.39, 0.34], "O58": [6.4, 0.94, 6.41], "O59": [3.78, 5.7, 3.22], "O60": [2.92, 0.62, 5.48], "O61": [0.81, 2.96, 5.79], "O62": [2.79, 2.83, 3.59], "O63": [4.08, 10.0, 7.77], "O64": [4.41, 2.29, 7.21], "O65": [3.24, 6.23, 10.67], "O66": [2.99, 4.82, 6.01], "O67": [8.68, 9.83, 7.24], "O68": [0.93, 4.59, 3.46], "O69": [6.25, 10.74, 9.34], "O70": [5.49, 6.38, 0.83], "O71": [2.75, 9.14, 4.31], "O72": [7.65, 3.6, 5.84], "O73": [6.44, 10.37, 1.71], "O74": [6.34, 8.75, 7.12], "O75": [7.81, 8.09, 1.88], "O76": [0.24, 10.02, 8.37], "O77": [5.3, 10.18, 4.97], "O78": [8.8, 10.69, 10.13], "O79": [8.27, 0.46, 4.75], "O80": [1.9, 0.68, 9.81], "O81": [10.39, 1.86, 10.51], "O82": [0.31, 10.75, 5.48], "O83": [5.05, 8.21, 3.03], "O84": [5.1, 2.04, 10.06], "O85": [1.62, 6.39, 7.92], "O86": [5.66, 5.04, 6.9], "O87": [9.98, 3.72, 1.88], "O88": [4.32, 9.54, 10.5], "O89": [10.46, 7.62, 5.7], "O90": [0.43, 1.56, 3.26], "O91": [6.69, 5.75, 3.37], "O92": [9.4, 4.57, 8.15], "O93": [3.77, 4.57, 8.93], "O94": [4.09, 0.6, 1.95], "O95": [7.28, 2.7, 8.48], "O96": [0.46, 5.71, 10.17], "O97": [2.0, 8.68, 9.66], "O98": [8.96, 0.56, 2.13], "O99": [8.76, 5.98, 10.94], "O100": [7.85, 2.97, 3.35], "O101": [5.19, 3.55, 1.62], "O102": [2.24, 8.05, 1.91], "O103": [1.3, 3.58, 8.66], "O104": [1.89, 3.05, 0.83], "Sn105": [5.24, 5.26, 2.27]}}, "gap_in_hse06_ev": 3.72, "gap_in_r2scan_ev": 2.51, "levels": [{"charges": "+1/0", "above_valence_edge_in_hse06_ev": 3.33, "below_conduction_edge_in_hse06_ev": 0.39, "above_valence_edge_in_r2scan_ev": 2.29}, {"charges": "0/−1", "above_valence_edge_in_hse06_ev": 3.01, "below_conduction_edge_in_hse06_ev": 0.71, "above_valence_edge_in_r2scan_ev": 2.14}, {"charges": "+1/−1", "above_valence_edge_in_hse06_ev": 3.17, "below_conduction_edge_in_hse06_ev": 0.55, "above_valence_edge_in_r2scan_ev": 2.22}], "vertical_levels": [{"from_charge": "0", "to_charge": "+1", "above_valence_edge_in_hse06_ev": 1.63, "below_conduction_edge_in_hse06_ev": 2.09}, {"from_charge": "0", "to_charge": "−1", "above_valence_edge_in_hse06_ev": 3.93, "below_conduction_edge_in_hse06_ev": -0.22, "notes_on_hse06": ["Here it lies within the conduction band."]}, {"from_charge": "−1", "to_charge": "0", "above_valence_edge_in_hse06_ev": 1.29, "below_conduction_edge_in_hse06_ev": 2.43}], "u_by_charge_in_hse06_ev": {"0": -0.32}, "states_in_hse06": [{"charge": "+1", "unpaired_electrons": 0, "lowest_of_the_charges_tried_at_fermi_levels": "below 3.17 eV", "formation_energy_in_r2scan_ev": 0.05, "correction_included_in_hse06_ev": 0.25, "bonds_of_the_added_Sn": "O at 1.95, O at 1.97, O at 1.98, O at 2.15, O at 2.17, O at 2.41 Å", "other_minima": [{"uncorrected_energy_over_this_in_hse06_ev": 0.27, "unpaired_electrons": 0}], "unpaired_electrons_tried_in_either_method": [0], "starts": {"HSE06": 2, "r²SCAN": 9}, "largest_force_ev_per_angstrom": 0.007, "relaxed_positions_of_atoms_that_moved_over_0.15_angstrom": {"Ga4": [6.21, 3.25, 10.69], "Ga13": [4.86, 5.72, 9.37], "Ga15": [7.52, 4.46, 7.35], "Ga23": [4.23, 2.18, 2.81], "Ga26": [3.28, 7.74, 0.25], "Ga35": [8.67, 7.21, 5.67], "Ga37": [7.73, 4.6, 4.03], "O43": [9.03, 5.77, 4.47], "O44": [6.16, 5.06, 10.49], "O49": [7.31, 8.32, 9.58], "O51": [7.59, 6.37, 6.87], "O65": [3.5, 6.11, 10.75], "O66": [3.18, 4.84, 5.96], "O70": [5.36, 7.11, 0.91], "O72": [7.44, 3.71, 5.66], "O83": [5.04, 8.25, 3.21], "O86": [5.66, 5.07, 7.55], "O91": [6.61, 5.74, 3.04], "O93": [3.63, 4.41, 8.93], "O95": [7.25, 2.92, 8.56], "O97": [2.18, 8.59, 9.7], "O101": [5.09, 3.38, 1.73], "Sn105": [4.96, 5.35, 1.69]}}, {"charge": "0", "unpaired_electrons": 1, "carriers": "on or beside the defect", "formation_energy_in_r2scan_ev": 2.35, "bonds_of_the_added_Sn": "O at 2.03, O at 2.04, O at 2.06, O at 2.14 Å", "atoms_with_most_spin": [{"atom": "Sn105", "spin": 0.4}, {"atom": "O101", "spin": 0.14, "from_the_added_atom_angstrom": 2.1, "bonds": "Ga at 1.85, Ga at 1.95, Sn at 2.06 Å"}, {"atom": "O91", "spin": 0.13, "from_the_added_atom_angstrom": 2.1, "bonds": "Ga at 1.86, Ga at 1.88, Sn at 2.14 Å"}], "unpaired_electrons_tried_in_either_method": [1], "starts": {"HSE06": 1, "r²SCAN": 18}, "largest_force_ev_per_angstrom": 0.012, "relaxed_positions_of_atoms_that_moved_over_0.15_angstrom": {"Ga1": [8.55, 9.17, 9.05], "Ga2": [5.06, -0.02, 0.1], "Ga3": [2.78, 4.42, 4.17], "Ga4": [6.3, 3.25, 10.33], "Ga5": [1.41, 2.35, 9.99], "Ga7": [7.3, 2.15, 5.01], "Ga12": [4.68, 1.41, 5.47], "Ga23": [3.62, 2.23, 1.72], "Ga24": [1.44, 1.49, 4.98], "Ga26": [2.8, 7.77, 0.19], "Ga28": [6.88, 7.8, 3.49], "Ga32": [2.92, 10.06, 9.03], "Ga33": [11.01, 6.09, 4.17], "Ga35": [8.83, 7.42, 6.07], "Ga37": [8.08, 4.75, 4.56], "Ga38": [0.7, 8.17, 7.98], "O43": [9.42, 5.93, 4.99], "O45": [9.8, 7.75, 9.04], "O46": [-0.07, 9.22, 3.56], "O47": [5.6, 2.44, 4.3], "O48": [10.22, 9.36, 1.04], "O50": [2.06, 8.66, 6.69], "O52": [7.81, 8.53, 4.89], "O55": [1.64, 6.94, 4.61], "O62": [2.88, 2.76, 3.37], "O67": [8.51, 9.92, 7.39], "O68": [1.1, 4.53, 3.4], "O70": [5.57, 6.19, 0.93], "O72": [7.87, 3.66, 6.01], "O77": [5.33, 10.3, 4.89], "O79": [8.4, 0.61, 4.94], "O84": [5.03, 1.91, 9.99], "O85": [1.53, 6.39, 7.8], "O87": [10.13, 3.64, 1.81], "O88": [4.27, 9.41, 10.38], "O89": [10.45, 8.11, 6.45], "O91": [6.92, 5.95, 3.7], "O94": [3.94, 0.42, 1.71], "O95": [7.22, 2.61, 8.6], "O97": [1.87, 8.62, 9.56], "O98": [8.9, 0.62, 2.26], "O100": [8.09, 3.22, 3.49], "O101": [4.9, 3.45, 1.2], "O104": [1.98, 2.67, 0.88], "Sn105": [5.46, 4.93, 2.52]}}, {"charge": "−1", "unpaired_electrons": 0, "carriers": "on or beside the defect", "lowest_of_the_charges_tried_at_fermi_levels": "above 3.17 eV", "formation_energy_in_r2scan_ev": 4.49, "correction_included_in_hse06_ev": -0.04, "bonds_of_the_added_Sn": "O at 2.08, O at 2.10, O at 2.12 Å", "other_minima": [{"uncorrected_energy_over_this_in_hse06_ev": 0.28, "unpaired_electrons": 0}], "unpaired_electrons_tried_in_either_method": [0, 2], "starts": {"HSE06": 2, "r²SCAN": 43}, "largest_force_ev_per_angstrom": 0.031, "relaxed_positions_of_atoms_that_moved_over_0.15_angstrom": {"Ga2": [5.05, -0.06, 0.08], "Ga3": [2.86, 4.44, 4.11], "Ga4": [6.28, 3.24, 10.37], "Ga5": [1.4, 2.34, 9.99], "Ga7": [7.34, 2.21, 5.09], "Ga10": [8.61, 2.49, 2.03], "Ga12": [4.71, 1.41, 5.46], "Ga15": [7.4, 4.55, 7.74], "Ga17": [5.81, 6.86, 6.69], "Ga18": [5.63, 8.93, 8.65], "Ga19": [9.91, 11.02, 7.21], "Ga23": [3.63, 2.24, 1.71], "Ga24": [1.44, 1.5, 5.01], "Ga26": [2.79, 7.77, 0.22], "Ga28": [6.88, 7.82, 3.61], "Ga32": [2.97, 10.04, 9.04], "Ga33": [11.0, 6.05, 4.19], "Ga34": [8.75, 1.83, 9.6], "Ga35": [8.81, 7.45, 6.06], "Ga37": [7.92, 4.86, 4.69], "Ga38": [0.69, 8.17, 7.98], "O42": [4.93, 7.21, 8.45], "O43": [9.4, 5.95, 4.99], "O45": [9.84, 7.73, 9.09], "O46": [-0.06, 9.24, 3.58], "O47": [5.65, 2.47, 4.35], "O48": [10.21, 9.37, 1.09], "O50": [2.07, 8.66, 6.71], "O52": [7.94, 8.7, 4.86], "O55": [1.62, 6.93, 4.62], "O56": [4.18, 7.44, 5.71], "O57": [7.67, 2.47, 0.47], "O62": [2.9, 2.75, 3.37], "O65": [3.17, 6.24, 10.53], "O67": [8.47, 9.91, 7.42], "O68": [1.14, 4.52, 3.4], "O69": [6.22, 10.6, 9.27], "O72": [7.91, 3.68, 6.11], "O74": [6.23, 8.71, 6.88], "O76": [0.0, 9.98, 8.36], "O77": [5.33, 10.34, 4.87], "O78": [8.74, 10.68, 10.29], "O79": [8.52, 0.71, 5.08], "O80": [1.93, 0.6, 9.63], "O84": [5.02, 1.88, 10.02], "O85": [1.51, 6.37, 7.79], "O87": [10.1, 3.64, 1.84], "O88": [4.25, 9.39, 10.39], "O89": [10.45, 8.13, 6.48], "O91": [6.72, 6.25, 4.54], "O92": [9.36, 4.56, 8.3], "O94": [3.93, 0.43, 1.7], "O95": [7.22, 2.58, 8.68], "O97": [1.84, 8.65, 9.58], "O98": [8.83, 0.65, 2.35], "O100": [8.11, 3.31, 3.61], "O101": [4.88, 3.49, 1.21], "O104": [1.96, 2.65, 0.89], "Sn105": [5.6, 5.04, 2.39]}}]}